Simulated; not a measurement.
{"formula": "Li2Ti3O7", "space_group": "P2_1/m", "property": "electronic permittivity and Born charges", "method": {"name": "HSE06 perturbation theory, with the ions held, on the structure from r²SCAN", "program": "dft", "known_error": "In our tests of HSE06 on 19 crystals without moments, the electronic permittivity was typically 2% from the measured one, and at worst 35% too low."}, "notes": ["The indices and the reflectance, at normal incidence, hold well below the gap and above the vibrations, and the polarisability is by Clausius and Mossotti's relation. A single permittivity is a mean over directions, and the single index and the reflectance follow from the mean electronic permittivity. The principal indices are listed lowest first, and the birefringence is their spread.", "Tensors have x along a and y in the plane of a and b, and a Born tensor is that of the atom at its site's listed position, with a row for each direction of the field. An element's sites are numbered in the structure's order.", "The structure's stability wasn't tested in HSE06.", "The remaining notes are on the crystal's structure and ground state.", "In a wide-gap oxide of Ti, V, Nb, Ta, Mo or W, the gap in r²SCAN is typically 0 to 15% below the measured edge of absorption, by our tests."], "caution": "The crystal's structure or ground state is in some doubt; see the notes after the results.", "values": {"electronic_permittivity": 4.2, "refractive_index": 2.05, "principal_refractive_indices": [1.922, 2.077, 2.144], "birefringence": 0.222, "reflectance_below_the_gap": 0.118, "electronic_polarisability_Å3_per_formula_unit": 16.1, "electronic_permittivity_tensor": [[3.74, 0, -0.2], [0, 4.32, 0], [-0.2, 0, 4.55]], "born_charges_e": [{"site": "Li1", "mean": 1.16, "tensor": [[1.35, 0, -0.32], [0, 0.99, 0], [0.15, 0, 1.14]]}, {"site": "Li2", "mean": 1.18, "tensor": [[1.59, 0, 0.39], [0, 1.01, 0], [0.14, 0, 0.94]]}, {"site": "Ti1", "mean": 5.26, "tensor": [[4.21, 0, -0.71], [0, 5.52, 0], [0.24, 0, 6.04]]}, {"site": "Ti2", "mean": 4.74, "tensor": [[3.41, 0, -0.68], [0, 5.3, 0], [-1.14, 0, 5.51]]}, {"site": "Ti3", "mean": 4.94, "tensor": [[4.01, 0, 0.15], [0, 5.3, 0], [-0.42, 0, 5.52]]}, {"site": "O1", "mean": -2.12, "tensor": [[-3.45, 0, 0.56], [0, -1.23, 0], [0.07, 0, -1.68]]}, {"site": "O2", "mean": -2.3, "tensor": [[-2.44, 0, 0.9], [0, -1.07, 0], [1.1, 0, -3.39]]}, {"site": "O3", "mean": -2.43, "tensor": [[-2.09, 0, 0.21], [0, -1.35, 0], [0.62, 0, -3.84]]}, {"site": "O4", "mean": -2.56, "tensor": [[-1.53, 0, -0.96], [0, -1.03, 0], [-1.41, 0, -5.12]]}, {"site": "O5", "mean": -2.62, "tensor": [[-1.55, 0, 0.05], [0, -4.4, 0], [-0.02, 0, -1.92]]}, {"site": "O6", "mean": -2.62, "tensor": [[-1.55, 0, 0.02], [0, -4.44, 0], [0.23, 0, -1.86]]}, {"site": "O7", "mean": -2.64, "tensor": [[-1.96, 0, 0.38], [0, -4.61, 0], [0.43, 0, -1.33]]}]}, "structure": {"cell": {"a": 7.535, "b": 3.727, "c": 9.363, "beta": 97.35}, "sites": [["Li", "2e", 0.0741, 0.25, 0.0939], ["Li", "2e", 0.9004, 0.25, 0.6751], ["Ti", "2e", 0.2345, 0.25, 0.8416], ["Ti", "2e", 0.3348, 0.25, 0.5322], ["Ti", "2e", 0.4473, 0.25, 0.2211], ["O", "2e", 0.0093, 0.25, 0.8756], ["O", "2e", 0.1465, 0.25, 0.6291], ["O", "2e", 0.2432, 0.25, 0.3366], ["O", "2e", 0.3207, 0.25, 0.051], ["O", "2e", 0.4929, 0.25, 0.7425], ["O", "2e", 0.5944, 0.25, 0.4513], ["O", "2e", 0.6957, 0.25, 0.1641]], "relaxed_in": "r²SCAN", "starting_structure": "a calculated one from the Materials Project"}, "ground_state": {"method": "r²SCAN", "program": "dft", "energy_above_hull_meV_per_atom": 20, "magnetic_order": "none"}, "notes_on_the_results": {"notes": ["The remaining notes are on the crystal's structure and ground state.", "Learned potentials relaxed some other structures of this formula and put them higher, and DFT didn't calculate them, so one may still be lower."]}, "run_times": {"this_property": ["HSE06 single point (24 atoms, 12 k-points): 12 s on 16 vCPUs (AMD EPYC).", "HSE06 DFPT permittivity and Born charges with their ground state (24 atoms, 12 k-points, further k-points of its own for the field's response): 62 s on 16 vCPUs (AMD EPYC).", "Together these used 20 vCPU-minutes."]}}